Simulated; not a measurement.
{"formula": "TiB", "space_group": "Pnma", "property": "an error bar on a formation energy", "method": {"name": "BEEF-vdW's ensemble, starting from the crystal as relaxed in r²SCAN", "program": "VASP 6.6.1", "settings": {"compare": "elements"}, "run_in": "BEEF-vdW", "as_run": ["Energies in BEEF-vdW, by VASP. Each spread is one standard deviation over its ensemble of functionals, with the structures and densities held.", "The crystal was relaxed again in BEEF-vdW, without spin, as its ground state had no moments, and its volume grew by 0.3%."], "by_quantity": ["formation energy: BEEF-vdW, with its ensemble's spread"], "in_general": "The crystal, its elements and competing phases are relaxed in BEEF-vdW, a trained functional with an ensemble of variants (Wellendorff et al., 2012). Of our 124 nonmagnetic compounds, 65% had a measured enthalpy within one spread. BEEF-vdW's formation enthalpies were 0.18 eV per atom too shallow for insulators, 0.12 for carbides, nitrides and borides, and about right for intermetallics. The spread misses errors that all variants share, as in NiO. VASP gives the energies, their parts, forces and stresses, and ASE makes the ensemble's members from the parts. Our own scripts step the structures to their minima, take differences between phases, and work out the members' spread and shares."}, "notes": ["Energies in BEEF-vdW, by VASP. Each spread is one standard deviation over its ensemble of functionals, with the structures and densities held.", "It wasn't set against any competing phase."], "structure": {"cell": {"a": 6.102, "b": 3.048, "c": 4.557}, "sites": [["Ti", "4c", 0.1776, 0.25, 0.1225], ["B", "4c", 0.0301, 0.25, 0.5995]], "relaxed_in": "r²SCAN", "starting_structure": "a measured one from the Crystallography Open Database"}, "values": {"formation_energy_in_BEEF-vdW_in_eV_per_atom": -0.838, "spread_of_the_formation_energy_over_BEEF-vdW's_ensemble_in_eV_per_atom": 0.081}, "notes_on_the_results": {"notes": ["The crystal was relaxed again in BEEF-vdW, without spin, as its ground state had no moments, and its volume grew by 0.3%.", "Formation energy: −0.838 eV per atom, with a spread of 0.081, from hcp Ti (space group P6_3/mmc) and α-rhombohedral B (space group R-3m)."], "on_the_method": {"uncertainty_of_the_calculation": {"formation energy": "0.08 eV per atom"}}}, "run_times": {"this_calculation": ["VASP, BEEF-vdW single point, 2 runs (8 atoms): 22 s (48 k-points, light settings) and 93 s (540 k-points) on 16 vCPUs (AMD EPYC).", "The learned potential PET-OMat, finite-difference Hessian to precondition DFT's relaxation, 2 runs (8 atoms): 9 to 11 s each on 4 vCPUs (Intel Xeon).", "VASP, BEEF-vdW relaxation, 2 runs (8 atoms, 3 steps): 1.9 min (240 k-points) and 4.1 min (540 k-points) on 16 vCPUs.", "VASP, BEEF-vdW single point with its error ensemble, 3 runs: from 30 s (2 atoms, 3,888 k-points) to 78 s (8 atoms, 540 k-points) on 16 vCPUs (AMD EPYC), summing to 2.4 min.", "Together these used 2.8 vCPU-hours."]}}